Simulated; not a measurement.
{"formula": "Fe2IrPt", "space_group": "I4/mmm", "property": "altermagnetism and spin splitting", "method": {"name": "r²SCAN", "program": "dft", "known_error": "Its classing of a given order agreed with a second analysis for all 137 antiferromagnets in our tests, so it is as sure as the calculated order and structure."}, "notes": ["The values leave out spin–orbit coupling.", "The remaining notes are on the crystal's structure and ground state.", "r²SCAN puts the magnetic metals Cr, Fe and Co too low in energy beside many of their compounds, so one that has been made can seem unstable, most of all where that element is among its competing phases.", "r²SCAN can give a metal moments that are too large, or that the real one lacks, and can choose the wrong order."], "values": {"is_altermagnet": false, "largest_spin_moment_within_a_sphere_μB": 3.29}, "measured": ["Measured on FePt0.5Ir0.5 (alloy): ordered moment 3 μB (powder, for Fe, neutron diffraction)."], "structure": {"cell": {"a": 3.94, "c": 7.006}, "sites": [["Fe", "4d", 0, 0.5, 0.25], ["Ir", "2a", 0, 0, 0], ["Pt", "2b", 0, 0, 0.5]], "relaxed_in": "r²SCAN", "starting_structure": "a calculated one from the Alexandria database"}, "ground_state": {"method": "r²SCAN", "program": "dft", "energy_above_hull_meV_per_atom": 5, "magnetic_order": "antiferromagnetic"}, "notes_on_the_results": {"notes": ["In the calculated order, spins are opposed in all of the Fe–Fe pairs at 2.79 Å and in all at 3.50 Å. The real crystal's pattern can be another.", "It isn't an altermagnet, since an inversion takes one spin's atoms to the other's, which makes the two spins' bands the same at every k-point. None of the orders that were searched is one."]}}